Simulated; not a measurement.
{"formula": "ZnGeF6", "space_group": "R-3", "property": "elastic stiffness", "method": {"name": "r²SCAN, from the stresses under strains of about 1% with the atoms relaxed, at 0 K", "program": "dft", "known_error": "In our tests of r²SCAN on semiconductors and insulators without moments, the bulk modulus was typically 6% from the measured one (167 crystals), and the shear modulus 4%, mostly too high (57)."}, "notes": ["The constants are the independent ones, in Voigt's notation, with x along a and y in the plane of a and b.", "The first three moduli are a polycrystal's, as Hill's means of Reuss's and Voigt's bounds, and they give the sound speeds and the Debye temperature. The hydrostatic bulk modulus is a single crystal's, in the limit of zero pressure. The minimum conductivity is Cahill's estimate of what vibrations alone would carry in the same solid fully disordered, at high temperature, and isn't the crystal's.", "An elastically stable crystal can still have unstable vibrations.", "The remaining notes are on the crystal's structure and ground state.", "The gap of a halide in r²SCAN is typically 25 to 35% too narrow, by our tests."], "caution": "Some of these results are doubtful; see the notes after them.", "structure": {"cell": {"a": 4.96, "c": 13.279}, "sites": [["Zn", "3a", 0, 0, 0], ["Ge", "3b", 0, 0, 0.5], ["F", "18f", 0.0226, 0.3869, 0.2451]], "relaxed_in": "r²SCAN", "starting_structure": "a calculated one, made by putting other elements into a structure from the Materials Project or the Crystallography Open Database and relaxing it with the learned potential PET-OMat"}, "values": {"bulk_modulus_GPa": 35.8, "shear_modulus_GPa": 34.9, "young_modulus_GPa": 79.0, "poisson_ratio": 0.13, "elastically_stable": true, "elastic_constants_GPa": {"C11": 69.6, "C12": -7.7, "C13": 32.7, "C33": 111, "C44": 51.8, "C14": -21.6, "C15": -8.4}, "density_g_per_cm3": 4.44, "hydrostatic_bulk_modulus_GPa": 30.9, "bulk_modulus_bounds_GPa": [30.9, 40.6], "shear_modulus_bounds_GPa": [28.6, 41.3], "universal_anisotropy_index": 2.5, "bulk_over_shear_modulus": 1.02, "young_moduli_along_x_y_z_GPa": [48.6, 48.6, 76.2], "linear_compressibilities_along_x_y_z_per_TPa": [16.5, 16.5, -0.74], "longitudinal_sound_speed_km_per_s": 4.31, "transverse_sound_speed_km_per_s": 2.81, "mean_sound_speed_km_per_s": 3.08, "debye_temperature_K": 402, "minimum_lattice_thermal_conductivity_W_per_m_K": 1.1}, "ground_state": {"method": "r²SCAN", "program": "dft", "energy_above_hull_meV_per_atom": 0, "magnetic_order": "none"}, "notes_on_the_results": {"notes": ["The crystal is so anisotropic that its polycrystal's shear modulus, and what follows from that, is only a rough guide."]}, "run_times": {"this_property": ["r²SCAN relaxation in a fixed cell for the elastic constants, 4 runs (8 atoms, 6×6×6 k-mesh, 4 steps): 11 to 15 s each on 16 vCPUs (AMD EPYC), summing to 52 s.", "r²SCAN relaxation in a fixed cell for the elastic constants (8 atoms, 6×6×6 k-mesh, 1 step): 13 s on 4 vCPUs (AMD EPYC).", "Together these used 15 vCPU-minutes."]}}